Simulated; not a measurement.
{"formula": "ZnGa4As4S", "space_group": "R3m", "property": "point defect", "of": {"defect": "As vacancy", "site": ["As", "3a", 0, 0, 0.9505]}, "method": {"name": "DD-RSH-CAM supercell at one k-point, with the atoms held where r²SCAN left them after a search in PBEsol, and corrected for its size", "program": "VASP 6.6.1, with our DFT code for the band gap and the permittivities, and pydefect 0.10.1 for the correction", "known_error": "Seven anion vacancies' levels were 0.2 eV from measured ones on average."}, "notes": ["Only the nearest neighbours are listed, so longer bonds may be left out."], "caution": "Some of these results are doubtful; see the notes after them.", "values": {"host_band_gap_eV": 1.61, "stable_charges": [3, 1, -1], "further_charges_may_be_stable": true, "transition_levels": [{"charges": "+3/+1", "above_valence_band_eV": 0.25, "below_conduction_band_eV": 1.37}, {"charges": "+1/-1", "above_valence_band_eV": 0.95, "below_conduction_band_eV": 0.66}]}, "structure": {"cell": {"a": 3.977, "c": 48.6}, "sites": [["Zn", "3a", 0, 0, 0], ["Ga", "3a", 0, 0, 0.1994], ["Ga", "3a", 0, 0, 0.3978], ["Ga", "3a", 0, 0, 0.6003], ["Ga", "3a", 0, 0, 0.7985], ["As", "3a", 0, 0, 0.1486], ["As", "3a", 0, 0, 0.5496], ["As", "3a", 0, 0, 0.7477], ["As", "3a", 0, 0, 0.9505], ["S", "3a", 0, 0, 0.3501]], "relaxed_in": "r²SCAN", "starting_structure": "a calculated one, made by putting other elements into a structure from the Materials Project or the Crystallography Open Database and relaxing it with the learned potential PET-OMat"}, "ground_state": {"method": "r²SCAN", "program": "our DFT code", "energy_above_hull_meV_per_atom": 22, "magnetic_order": "none"}, "notes_on_the_results": {"notes": ["Charges from +3 to −1 were calculated, in a supercell of 70 atoms whose images lie 10.5 Å apart. There, at one mean-value k-point, away from Γ, VASP relaxed 15 defect structures with PBEsol, and then, with r²SCAN, the best at each charge that the defect held. A relaxation stops, often at its first step in the second functional, once it is predicted to gain under 4 meV more in the first or 8 meV in the second, and that gain is counted. One that runs out of steps may have up to 50 meV left. The size correction (after Kumagai and Oba) uses a static permittivity of 12.3 to 12.8 by axis. Of three sites it is on the one that is lowest at a charge of +3, by 0.47 and 0.61 eV in PBEsol. Its other charges were started only there, and on another site its levels may differ. Of the four sites that As has, only three were calculated.", "VASP then ran DD-RSH-CAM on five of the defect's structures and on the perfect cell, with the atoms held. Those are the states that were stable in r²SCAN or might become so, and the hybrid hasn't tested any other charge. The valence-band top is the perfect cell's highest level, moved by r²SCAN's step from its k-point to the true top, and the gap of 1.6 eV is DD-RSH-CAM's by our DFT code. DD-RSH-CAM's share of exact exchange falls from 100% at short range to 10% at long range, which is the inverse of the crystal's electronic permittivity, and is half way between at 0.4 Å.", "As the Fermi level rises through the gap, the defect's charge seems to go from +3 to +1, then −1. (+3/+1) lies 0.25 eV above the valence-band top and 1.37 eV below the conduction-band bottom. It takes more than one electron at once (negative U), and there the charge +2 lies 0.14 eV higher. (+1/−1) lies 0.95 eV above the valence-band top and 0.66 eV below the conduction-band bottom. It takes more than one electron at once (negative U), and there the charge 0 lies 0.16 eV higher.", "Counting from the valence-band top, the study from r²SCAN's energies, in HSE06's gap of 1.4 eV, has (+3/+1) at 0.08 eV; (+1/−1) at 0.67 eV. That puts (+3/+1) 1.35 eV and (+1/−1) 0.75 eV below HSE06's conduction-band bottom.", "At a charge of +3, its nearest Zn (at first 2.41 Å away) moves about 0.65 Å outwards, and its 3 nearest Ga (at first 2.44 Å away) move about 0.5 Å outwards. At a charge of +1, its nearest Zn (at first 2.41 Å away) moves about 0.55 Å outwards, and its 3 nearest Ga (at first 2.44 Å away) move by up to 0.3 Å outwards and 0.5 Å inwards. At a charge of −1, one Zn atom nearby moves 1.2 Å, and then has 1 Ga at 2.50 Å and 2 S at 2.52 Å.", "That near the valence-band top, and at so high a charge, (+3/+1) may not lie in the gap at all, given the error of the correction for the cell's size.", "The study in r²SCAN has these doubts, which the hybrid hasn't tested. A separate search, for the crystal's doping limits, found this defect lower, with a formation energy at the valence-band top of 2.89 eV at a charge of −1, 4.08 eV at −2, 5.20 eV at −3 and 7.14 eV at −4, though perhaps on another site. So a stable charge or a level may be missing or wrong here.", "The remaining notes are on the crystal's structure and ground state.", "At its size, the gap in r²SCAN is typically 20 to 40% too narrow, by our tests, and can be under half the real one."]}, "run_times": {"this_property": ["Our DFT code, r²SCAN DFPT permittivity and Born charges with their ground state (10 atoms, 121 k-points, 484-point k-mesh for the density and further k-points of its own for the field's response): 2.3 min on 16 vCPUs (AMD EPYC).", "Our DFT code, RPA@r²SCAN dielectric matrix at one q-point with its ground state (10 atoms, 4 k-points, 926 empty bands, 150 eV screening cutoff): 12 s on 16 vCPUs (AMD EPYC).", "Our DFT code, DD-RSH-CAM single point (10 atoms, 100 k-points): 69 s on 16 vCPUs (Intel Xeon 6975P-C).", "Our DFT code, DD-RSH-CAM's screened stand-in single point with band energies (10 atoms, 100 k-points, bands at 2 k-points): 2.4 min on 16 vCPUs (AMD EPYC).", "Our DFT code, r²SCAN single point (10 atoms, 49 k-points): 7 s on 4 vCPUs (Intel Xeon 6975P-C).", "Our DFT code, HSE06 single point with band energies (10 atoms, 100 k-points, bands at 2 k-points): 1.9 min on 16 vCPUs (AMD EPYC).", "Our DFT code, r²SCAN single point with band energies (10 atoms, 100 k-points, bands at 4 k-points): 11 s on 4 vCPUs (AMD EPYC).", "Our DFT code, r²SCAN DFPT Γ-point phonons, permittivity and Born charges with their ground state (10 atoms, 121 k-points, 484-point k-mesh for the density and further k-points of its own for the field's response): 3.0 min on 16 vCPUs (AMD EPYC).", "pydefect, finite-size charge corrections, 25 runs: 2 to 3 s each on 4 vCPUs, summing to 51 s.", "Its runs, timed or not, include those on the perfect crystal, and the semilocal search for the defect's structures."]}}